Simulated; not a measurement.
{"formula": "Hf2Te3", "space_group": "R-3", "property": "orbital make-up of the electronic states", "method": {"name": "r²SCAN+rVV10, with Löwdin's projections of the states", "program": "our DFT code", "known_error": "In our tests on 61 crystals, our DFT code and VASP agreed within 0.05 eV on a centre and 1 point on a share nine times in ten, but another choice of orbitals often changes a share by 10 to 60% of itself, and typically moves a centre by 0.1 eV, or by 0.3 for an early metal's d and 0.7 for a metal's p."}, "notes": ["Our DFT code projects the states on free atoms' orbitals, made orthogonal by Löwdin's method, and our own script averages over energy, so counts and shares are approximate.", "A shell's centre is the mean energy of the middle 80% of its filled states, over all its element's atoms, and its marks are the means around their 10% and 90% points. Its count includes its share of the bonds, so a formally empty shell has one too.", "Energies are from the Fermi level, and states are counted down to −17 eV. A shell may have gaps between its marks, so its centre is a mean and needn't be a level. Weight in a distant band can pull a mark far out, and the centre too.", "Densities of states are of both spins, and are converged to about 5%, except beside narrow peaks and in dips. Those at the Fermi level are averaged over about 0.1 eV, so beside a steep edge they take in its tail.", "The rest of the states lies in shells that aren't named, such as most elements' outer s, or in no orbital, as between the atoms. Most metals' empty p shells aren't projected on, so their neighbours' counts and shares take in part of that weight.", "These states are calculated without spin–orbit coupling, which would split Hf 5d and Te 5p."], "structure": {"cell": {"a": 6.965, "c": 19.687}, "sites": [["Hf", "3a", 0, 0, 0], ["Hf", "3b", 0, 0, 0.5], ["Hf", "6c", 0, 0, 0.1605], ["Te", "18f", 0.0022, 0.3486, 0.9213]], "relaxed_in": "r²SCAN+rVV10", "starting_structure": "a calculated one from the Materials Project"}, "values": {"filled_shells": {"Hf 5d": {"electrons_per_atom": 3.1, "centre_eV": -3.21, "lower_mark_eV": null, "upper_mark_eV": -0.4}, "Te 5s": {"electrons_per_atom": 1.7, "centre_eV": -12.25, "lower_mark_eV": -13.1, "upper_mark_eV": -9.8}, "Te 5p": {"electrons_per_atom": 4.4, "centre_eV": -3.91, "lower_mark_eV": -5.8, "upper_mark_eV": -2.2}}, "states_at_the_fermi_level_per_eV_per_atom": 0.37, "mean_states_per_eV_per_atom_in_ranges_from_the_fermi_level": {"−1.5 to 0 eV": 0.28, "−0.3 to 0 eV": 0.38, "0 to 0.3 eV": 0.45, "0 to 1.5 eV": 0.75}, "shares_at_the_fermi_level_percent": {"Hf 5d": 82, "Te 5p": 11, "Te 5s": 1, "the rest": 6}, "states_at_the_fermi_level_per_eV_per_atom_of_its_element": {"Hf 5d": 0.76, "Te 5s": 0.005, "Te 5p": 0.071}}, "ground_state": {"method": "r²SCAN+rVV10", "program": "our DFT code", "energy_above_hull_meV_per_atom": 11, "magnetic_order": "none"}, "notes_on_the_results": {"notes": ["Part of Hf 5d lies far down, among the s bands, which pull its lower mark down to −8.7 eV, so that isn't given as a value.", "Within 1.5 eV of the Fermi level the density of states, per eV and atom and averaged over about 0.1 eV, is highest (1.08) at +1.35 eV. Within 1.5 eV of the Fermi level it is lowest (0.071) at −1.40 eV."]}, "run_times": {"this_property": ["Our DFT code, r²SCAN+rVV10 single point with density of states (10 atoms, 6×6×6 k-mesh, 12×12×12 k-mesh for the density of states): 49 s on 16 vCPUs (AMD EPYC)."]}}